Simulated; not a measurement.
{"formula": "C18H26F12HgN2P2S2", "space_group": "P-1", "property": "orbital make-up of the electronic states", "method": {"name": "r²SCAN+rVV10, with Löwdin's projections of the states", "program": "our DFT code", "known_error": "In our tests on 61 crystals, our DFT code and VASP agreed within 0.05 eV on a centre and 1 point on a share nine times in ten, but another choice of orbitals often changes a share by 10 to 60% of itself, and typically moves a centre by 0.1 eV, or by 0.3 for an early metal's d and 0.7 for a metal's p."}, "notes": ["Our DFT code projects the states on free atoms' orbitals, made orthogonal by Löwdin's method, and our own script averages over energy, so counts and shares are approximate.", "A shell's centre is the mean energy of the middle 80% of its filled states, over all its element's atoms, and its marks are the means around their 10% and 90% points. Its count includes its share of the bonds, so a formally empty shell has one too.", "What a shell has below the lowest energy that is counted, as in the 2s bands of N, O and F, is left out, so its count can be short.", "Energies are from the valence-band top, and states are counted down to −12 eV, or −17 for Hg 5d. A shell may have gaps between its marks, so its centre is a mean and needn't be a level. Weight in a distant band can pull a mark far out, and the centre too.", "The shares of the highest filled and the lowest empty state are means over any states that are degenerate with them. Those within 0.3 eV can differ, since a flatter band nearby can outweigh that state.", "The rest of the states lies in shells that aren't named, such as most elements' outer s, or in no orbital, as between the atoms. Most metals' empty p shells aren't projected on, so their neighbours' counts and shares take in part of that weight.", "These states are calculated without spin–orbit coupling, which would split Hg 5d.", "The remaining notes are on the crystal's structure and ground state.", "In a crystal of molecules, the gap in r²SCAN+rVV10 was typically 35 to 45% narrower than by G₀W₀ in our tests."], "structure": {"cell": {"a": 5.954, "b": 8.333, "c": 12.905, "alpha": 74.58, "beta": 81.85, "gamma": 87}, "sites": [["N", "2i", 0.3839, 0.6832, 0.6791], ["H", "2i", 0.0537, 0.6774, 0.6391], ["H", "2i", 0.0782, 0.7963, 0.7335], ["H", "2i", 0.0898, 0.5734, 0.7761], ["H", "2i", 0.1925, 0.5198, 0.0368], ["H", "2i", 0.3623, 0.552, 0.1905], ["H", "2i", 0.3725, 0.9513, 0.7592], ["H", "2i", 0.3654, 0.1696, 0.4329], ["H", "2i", 0.366, 0.4749, 0.3779], ["H", "2i", 0.3617, 0.5289, 0.5773], ["H", "2i", 0.3822, 0.9418, 0.6019], ["H", "2i", 0.3982, 0.4193, 0.7117], ["H", "2i", 0.3781, 0.8088, 0.5148], ["H", "2i", 0.4535, 0.0175, 0.0895], ["Hg", "1a", 0, 0, 0], ["C", "2i", 0.1305, 0.6831, 0.7096], ["C", "2i", 0.2893, 0.4166, 0.0808], ["C", "2i", 0.3107, 0.2671, 0.0509], ["C", "2i", 0.3871, 0.4353, 0.1685], ["C", "2i", 0.4358, 0.1362, 0.1096], ["C", "2i", 0.4512, 0.5268, 0.6455], ["C", "2i", 0.4503, 0.8278, 0.5833], ["C", "2i", 0.4657, 0.8463, 0.8033], ["C", "2i", 0.4921, 0.6969, 0.7737], ["P", "2i", 0.05, 0.8089, 0.3434], ["S", "2i", 0.1902, 0.2542, 0.9356], ["F", "2i", 0.0226, 0.9438, 0.228], ["F", "2i", 0.0386, 0.6591, 0.2865], ["F", "2i", 0.0607, 0.9593, 0.3993], ["F", "2i", 0.0744, 0.6744, 0.4579], ["F", "2i", 0.2233, 0.194, 0.6268], ["F", "2i", 0.3218, 0.8122, 0.3126]], "relaxed_in": "r²SCAN+rVV10", "starting_structure": "a measured one from the Crystallography Open Database"}, "values": {"filled_shells": {"N 2p": {"electrons_per_atom": 2.5, "centre_eV": -6.69, "lower_mark_eV": -9.2, "upper_mark_eV": -4.0}, "H 1s": {"electrons_per_atom": 0.7, "centre_eV": -5.75, "lower_mark_eV": -9.8, "upper_mark_eV": -3.7}, "Hg 5d": {"electrons_per_atom": 9.9, "centre_eV": -6.28, "lower_mark_eV": -7.2, "upper_mark_eV": -5.3}, "C 2p": {"electrons_per_atom": 2.9, "centre_eV": -5.16, "lower_mark_eV": -9.1, "upper_mark_eV": -1.8}, "P 3p": {"electrons_per_atom": 0.8, "centre_eV": -8.19, "lower_mark_eV": -8.3, "upper_mark_eV": -7.7}, "S 3p": {"electrons_per_atom": 4.4, "centre_eV": -2.14, "lower_mark_eV": -6.2, "upper_mark_eV": -0.1}, "F 2p": {"electrons_per_atom": 5.6, "centre_eV": -5.05, "lower_mark_eV": -8.4, "upper_mark_eV": -3.1}}, "shares_within_0.3_eV_of_the_valence_band_top_percent": {"S 3p": 65, "C 2p": 29, "Hg 5d": 2, "H 1s": 1, "the rest": 2}, "shares_within_0.3_eV_of_the_conduction_band_bottom_percent": {"C 2p": 41, "S 3p": 22, "Hg 5d": 3, "H 1s": 1, "the rest": 33}, "shares_of_the_highest_filled_state_percent": {"S 3p": 67, "C 2p": 27, "Hg 5d": 2, "H 1s": 1, "the rest": 3}, "shares_of_the_lowest_empty_state_percent": {"C 2p": 43, "S 3p": 22, "Hg 5d": 3, "H 1s": 1, "the rest": 31}}, "ground_state": {"method": "r²SCAN+rVV10", "program": "our DFT code", "energy_above_hull_meV_per_atom": 110, "magnetic_order": "none"}, "notes_on_the_results": {"notes": ["The remaining notes are on the crystal's structure and ground state.", "Its volume ends 6% smaller than in the measured structure from which it began. The calculation leaves out thermal and zero-point expansion."]}, "run_times": {"this_property": ["Our DFT code, r²SCAN+rVV10 single point with density of states (63 atoms, 45 k-points, 350-point k-mesh for the density of states): 1.8 min on 16 vCPUs (AMD EPYC)."]}}